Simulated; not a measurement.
{"formula": "RbReF8", "space_group": "P4/nmm", "property": "spin–orbit splittings at the band edges", "method": {"name": "r²SCAN with spin–orbit coupling", "program": "dft", "known_error": "In our tests on 11 semiconductors with no atom heavier than tellurium, r²SCAN's split-off energies were typically 5% under the measured ones (in Carrier and Wei, arXiv:cond-mat/0403409), while its gaps are usually too narrow, and its spin splittings have had only one test against measurement (Sakano et al., arXiv:1205.3005)."}, "notes": ["The bands, and so the gap, were made self-consistent with spin–orbit coupling, with no atom moved.", "The crystal has an inversion, which with time reversal keeps every level twofold, so no band's spins are split.", "The remaining notes are on the crystal's structure and ground state.", "The gap of a halide in r²SCAN is typically 25 to 35% too narrow, by our tests."], "values": {"r²SCAN_gap_without_the_coupling_eV": 2.24, "r²SCAN_gap_with_the_coupling_eV": 2.23, "valence_top_at": "Z", "conduction_bottom_at": "Γ", "valence_spin_splitting_meV": 0, "valence_spin_splitting_coefficient_α_eV_Å": 0, "conduction_spin_splitting_meV": 0, "conduction_spin_splitting_coefficient_α_eV_Å": 0}, "structure": {"origin_choice": 2, "cell": {"a": 7.526, "c": 5.023}, "sites": [["Rb", "2a", 0.75, 0.25, 0], ["Re", "2c", 0.25, 0.25, 0.391], ["F", "8i", 0.25, 0.0374, 0.5913], ["F", "8j", 0.1004, 0.1004, 0.183]], "relaxed_in": "r²SCAN", "starting_structure": "a guess, made by putting other elements into another crystal's structure, and relaxing or resizing it with learned potentials"}, "ground_state": {"method": "r²SCAN", "program": "dft", "energy_above_hull_meV_per_atom": 0, "magnetic_order": "none"}, "notes_on_the_results": {"notes": ["Without the coupling, neither edge is a threefold level that lies clear of the other bands, so no split-off energy is given."]}, "run_times": {"this_property": ["r²SCAN+SOC single point with band energies (20 atoms, 45 k-points, with a search for the band edges over many further k-points): 8 s on 16 vCPUs (AMD EPYC)."]}}